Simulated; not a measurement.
{"formula": "LaMnGe3", "space_group": "P6_3/mmc", "property": "electric field gradients and quadrupole couplings", "method": {"name": "r²SCAN", "program": "dft", "known_error": "In our tests on 74 crystals, none a known magnet or with a U, 83 quadrupole couplings lay typically 10% from the measured ones, but small ones can be far off, and in four salts with nearly degenerate d orbitals Fe's Mössbauer splittings were mostly 1.6 to 3 times too large."}, "notes": ["The gradients are for atoms at rest. Vzz is the tensor's principal value of largest size. A coupling is the size of eQVzz/h, for the isotope's tabulated quadrupole moment Q (Stone, IAEA, INDC(NDS)-0833, 2021).", "The gradients are those of the magnetic state, whose order, uneven filling of the orbitals or slight distortion can give a site a gradient or an asymmetry that the structure's symmetry forbids. Where it makes a site's atoms differ, the largest is given. An NQR line leaves out the hyperfine field of that order, which would split it.", "The remaining notes are on the crystal's structure and ground state.", "r²SCAN can give a metal moments that are too large, or that the real one lacks, and can choose the wrong order."], "caution": "Some of these results are doubtful; see the notes after them.", "values": {"sites": {"La": {"Vzz_1e21_V_per_m2": 1.7, "asymmetry": 0.0, "isotope": "139La", "quadrupole_coupling_size_MHz": 8.48, "highest_NQR_line_MHz": 1.82}, "Mn": {"Vzz_1e21_V_per_m2": -1.46, "asymmetry": 0.0, "Vzz_axis": "along c", "isotope": "55Mn", "quadrupole_coupling_size_MHz": 11.7, "highest_NQR_line_MHz": 3.5}, "Ge": {"Vzz_1e21_V_per_m2": -2.14, "asymmetry": 0.95, "isotope": "73Ge", "quadrupole_coupling_size_MHz": 10.1, "highest_NQR_line_MHz": 1.56}}}, "structure": {"cell": {"a": 6.235, "c": 5.969}, "sites": [["La", "2c", "1/3", "2/3", 0.25], ["Mn", "2a", 0, 0, 0], ["Ge", "6h", 0.8041, 0.6082, 0.25]], "relaxed_in": "r²SCAN", "starting_structure": "a calculated one from the Alexandria database"}, "ground_state": {"method": "r²SCAN", "program": "dft", "energy_above_hull_meV_per_atom": 50, "magnetic_order": "ferromagnetic"}, "notes_on_the_results": {"notes": ["By Löwdin's projections, Mn's d orbitals hold 5.70 electrons, and dxy + dx²−y² − (dxz + dyz)/2 − dz² is −0.09, with z along the axis of Vzz. These counts move charge from anions to cations, so they compare only between sites with like neighbours, and to about 0.03 electron. A positive imbalance makes Vzz more positive, but uneven p orbitals, which aren't counted, often outweigh it.", "At La and Ge, a coarser mesh of k-points may change the gradient by up to a quarter, or by 0.04 × 10²¹ V/m² where it is small.", "Where the asymmetry is near 1, Vzz's sign and axis say little.", "The remaining notes are on the crystal's structure and ground state.", "Learned potentials relaxed some other structures of this formula and put them higher, and DFT didn't calculate them, so one may still be lower."]}, "run_times": {"this_property": ["r²SCAN single point with electric field gradients, 2 runs (10 atoms, spin-polarised): 38 s (1,100 k-points) and 2.5 min (2,366 k-points) on 16 vCPUs (Intel Xeon).", "r²SCAN single point (10 atoms, 576 k-points, spin-polarised): 28 s on 16 vCPUs (Intel Xeon).", "Together these used 58 vCPU-minutes."]}}